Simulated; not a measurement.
{"formula": "HfTiS6", "space_group": "Pm", "property": "Seebeck coefficient against doping and temperature", "of": {"carriers": "holes"}, "method": {"name": "Boltzmann equation at a constant relaxation time, on HSE06's bands with spin–orbit coupling, as our own script fitted them to its levels and r²SCAN's", "program": "The DFT code and BoltzTraP2 26.3.1", "known_error": "In our tests on 16 doped crystals with gaps under 1 eV in r²SCAN, it missed 66 measured coefficients by 20 μV/K in the median, and nine in ten by under 70. Our checks add no k-points between the lines that a note describes, so a value can occasionally be off by several times what they show, above all where many bands cross near an edge, as in a supercell."}, "notes": ["Each mass is that of one parabolic band with as many holes and the same conductivity or Seebeck coefficient.", "While one sign of carrier conducts, the coefficient depends on how the relaxation time changes with energy, and not on its length. The second set of values has scattering in proportion to the density of states, which in doped crystals missed measurements by more, nearly always falling short, and sometimes had the wrong sign.", "Doping only moves the Fermi level in the static crystal's bands, which is crude at 10²¹ per cm³. Phonon drag and polarons are left out, and whether the crystal can be so doped or so heated isn't calculated."], "caution": "Some of these results are doubtful; see the notes after them.", "structure": {"cell": {"a": 5.057, "b": 3.504, "c": 8.9, "beta": 97.42}, "sites": [["Hf", "1a", 0, 0, 0], ["Ti", "1b", 0.4307, 0.5, 0.693], ["S", "1a", 0.1906, 0, 0.5274], ["S", "1a", 0.4762, 0, 0.8937], ["S", "1a", 0.5918, 0, 0.525], ["S", "1b", 0.2493, 0.5, 0.1775], ["S", "1b", 0.8384, 0.5, 0.1812], ["S", "1b", 0.952, 0.5, 0.7899]], "relaxed_in": "r²SCAN+rVV10", "starting_structure": "a calculated one from the Open Quantum Materials Database"}, "values": {"net_doping_per_cm3": [1e+18, 1e+19, 1e+20, 1e+21], "seebeck_coefficient_microvolt_per_K": {"300 K": [539, 342, 158, 62], "600 K": [644, 447, 257, 108], "900 K": [708, 511, 316, 145]}, "seebeck_coefficient_with_scattering_by_density_of_states_microvolt_per_K": {"300 K": [490, 294, 109, 38], "600 K": [577, 379, 188, 62], "900 K": [635, 438, 245, 87]}, "seebeck_coefficient_by_axis_microvolt_per_K": {"best conducting": {"300 K": [520, 322, 130, 71], "600 K": [597, 399, 303, 123], "900 K": [745, 548, 351, 162]}, "second": {"300 K": [578, 382, 206, 41], "600 K": [695, 497, 205, 69], "900 K": [651, 453, 258, 93]}, "third": {"300 K": [535, 341, 181, 51], "600 K": [660, 463, 274, 126], "900 K": [743, 546, 352, 193]}}, "conductivity_over_relaxation_time_1e18_per_ohm_m_s": {"300 K": [0.035, 0.35, 3.3, 26], "600 K": [0.03, 0.3, 2.9, 25], "900 K": [0.027, 0.27, 2.7, 24]}, "conductivity_over_relaxation_time_by_axis_1e18_per_ohm_m_s": {"best conducting": {"300 K": [0.07, 0.69, 6.1, 54], "600 K": [0.046, 0.45, 4.5, 53], "900 K": [0.047, 0.47, 4.8, 51]}, "second": {"300 K": [0.034, 0.34, 3.6, 22], "600 K": [0.043, 0.43, 4.1, 21], "900 K": [0.032, 0.32, 3.0, 19]}, "third": {"300 K": [0.0019, 0.018, 0.16, 1.5], "600 K": [0.0017, 0.017, 0.17, 1.6], "900 K": [0.0017, 0.017, 0.17, 1.7]}}, "undoped_seebeck_coefficient_microvolt_per_K": {"900 K": 18}, "undoped_seebeck_coefficient_with_scattering_by_density_of_states_microvolt_per_K": {"900 K": -153}, "undoped_seebeck_coefficient_by_axis_microvolt_per_K": {"best conducting": {"900 K": -157}, "second": {"900 K": 472}, "third": {"900 K": 261}}, "undoped_conductivity_over_relaxation_time_1e18_per_ohm_m_s": {"900 K": 0.0011}, "undoped_conductivity_over_relaxation_time_by_axis_1e18_per_ohm_m_s": {"best conducting": {"900 K": 0.0025}, "second": {"900 K": 0.00092}, "third": {"900 K": 6.1e-05}}, "undoped_carriers_of_each_sign_per_cm3": {"900 K": 2.1e+16}, "fermi_level_below_the_valence_band_top_eV": {"300 K": [-0.1, -0.04, 0.04, 0.2], "600 K": [-0.26, -0.14, -0.01, 0.18], "900 K": [-0.44, -0.26, -0.08, 0.16]}, "conductivity_mass_in_electron_masses": {"300 K": [0.8, 0.81, 0.85, 1.1], "600 K": [0.93, 0.94, 0.97, 1.1], "900 K": [1.0, 1.0, 1.1, 1.2]}, "seebeck_mass_in_electron_masses": {"300 K": [1.4, 1.4, 1.4, 2.1], "600 K": [1.6, 1.6, 1.7, 2.0], "900 K": [1.8, 1.8, 1.8, 1.9]}, "highest_power_factor_over_relaxation_time_1e10_W_per_m_K2_s": {"300 K": 10, "600 K": 30, "900 K": 50}, "doping_at_that_power_factor_per_cm3": {"300 K": 9e+20, "600 K": 8e+20, "900 K": 1e+21}, "seebeck_coefficient_at_that_power_factor_microvolt_per_K": {"300 K": 64, "600 K": 118, "900 K": 145}, "with_a_coefficient_of_at_least_100_microvolt_per_K": {"highest_power_factor_over_relaxation_time_1e10_W_per_m_K2_s": {"300 K": 8.5}, "doping_at_that_power_factor_per_cm3": {"300 K": 3e+20}, "seebeck_coefficient_at_that_power_factor_microvolt_per_K": {"300 K": 101}}, "gap_of_these_bands_eV": 1.46}, "ground_state": {"method": "r²SCAN+rVV10", "program": "dft", "energy_above_hull_meV_per_atom": 11, "magnetic_order": "none"}, "notes_on_the_results": {"notes": ["The bands are r²SCAN's, corrected by a fit to HSE06's own levels at 61 k-points. Near the edges the fit misses a point that is left out of it by about 4 meV, on average.", "The bands have a gap of 1.46 eV, against a gap of 0.85 eV in r²SCAN with spin–orbit coupling.", "Within 0.3 eV of their top, the valence bands have maxima at Γ (one valley) and at a point near k = (0.07, 0, 0.06) (2 valleys, 0.16 eV lower). Here k is in the reciprocal axes of the conventional cell. Valleys with a barrier of under 15 meV between them count as one. Where two bands cross, the interpolation can make the crossing look like a valley.", "The sums count the calculated bands' states within 1.2 eV of the band edges, with BoltzTraP2's limit on the Fermi function's argument (fd._FD_XMAX) set to 60. For the second set, our script finds the mean squared velocity at each energy in bins of 0.005 meV, on up to eight randomly shifted k-meshes.", "BoltzTraP2 interpolated the bands from 723 k-points that symmetry leaves distinct, and misses further points near the edges by about 1 meV. The crystal's lattice planes lie up to 8.8 Å apart, so each k-point near a band edge was put on a line of 12 across the zone, at right angles to those planes. As a check, the sums were repeated with lines of half as many, and with a Fourier series that is smoother from one line to the next, each time with other random shifts. That changes the given tables of Seebeck coefficients and conductivities by 3% or less, with a coefficient's size taken as at least 86 μV/K and at most 500.", "The undoped values hang on the gap, and the coefficient above all on the assumption that electrons and holes have the same relaxation time. At 900 K the two sets disagree even in its sign, so the bands alone don't settle it. At 900 K they hold only for a perfect crystal, since a real one's defects can outnumber so few carriers. At 300 and 600 K so few carriers cross the gap that they aren't given.", "The values without an axis are for grains of all orientations side by side. In so low a symmetry the axes are the conductivity's principal ones, which are found anew at each doping and temperature. It can conduct under 5% as well along the third as it does at best, so the coefficient there is of little use, and a few carriers of the other sign can set it.", "The highest power factor is sought among the dopings of 10¹⁷ to 10²¹ per cm³ that give the coefficient the carriers' own sign, and leave the Fermi level within 0.5 eV of the gap. At 900 K it is still rising at one of those limits. At 300 K its coefficient is under 100 μV/K in size, so the carriers' own conduction of heat would leave a poor thermoelectric.", "The remaining notes are on the crystal's structure and ground state.", "At its size, the gap in r²SCAN+rVV10 is typically 20 to 40% too narrow, by our tests, and can be under half the real one."]}, "run_times": {"this_property": ["r²SCAN single point, 2 runs (8 atoms): 9 s (72 k-points) and 16 s (252 k-points) on 4 vCPUs (AMD EPYC).", "r²SCAN single point with band energies (8 atoms, 150 k-points, bands at 244 k-points): 11 s on 16 vCPUs (AMD EPYC).", "r²SCAN single point with band energies (8 atoms, 150 k-points, bands at 22 k-points): 13 s on 4 vCPUs (AMD EPYC).", "r²SCAN+SOC single point with band energies, 6 runs (8 atoms, 120 k-points): from 9 s (bands at 15 k-points) to 29 s (bands at 126 k-points) on 16 vCPUs (AMD EPYC), summing to 2.0 min.", "Gaussian-process model of a hybrid's correction to the bands, 3 runs: 4 to 6 s each on 4 vCPUs (Intel Xeon), summing to 15 s.", "HSE06+SOC single point with band energies, 2 runs (8 atoms, 32 k-points, light settings): 70 s (bands at 20 k-points) and 99 s (bands at 26 k-points) on 16 vCPUs (AMD EPYC).", "r²SCAN+SOC single point with band energies, 2 runs (8 atoms, 120 k-points): 36 s (bands at 141 k-points) and 39 s (bands at 142 k-points) on 16 vCPUs (Intel Xeon).", "BoltzTraP2, band interpolation and Boltzmann transport, 3 runs (8 atoms, 20 bands): from 38 s (543 irreducible k-points) to 39 s (723 irreducible k-points) on 4 vCPUs (AMD EPYC), summing to 1.9 min.", "BoltzTraP2, band interpolation and search for valleys (8 atoms, 20 bands, 446 irreducible k-points): 7 s on 4 vCPUs (AMD EPYC).", "Together these used 1.9 vCPU-hours."]}}